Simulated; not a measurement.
{"formula": "Nb7P4", "space_group": "C2/m", "property": "surface energy and work function", "of": {"face": "(0 0 1)", "terminations": ["half a plane of Nb, with NbP at 0.31 Å beneath it as cut", "half a plane of Nb, with Nb at 1.50 Å and Nb at 1.87 Å beneath it as cut"]}, "method": {"name": "r²SCAN on a slab", "program": "dft", "known_error": "In our r²SCAN tests, work functions were 0.2 eV too low on average and up to 0.7 (37 faces of 16 crystals), and five elements' mean surface energies within 21% of measurement; compounds' are untested."}, "notes": ["The surface stress is rough: in our test on one face of a metal, it went from 0.8 to 1.9 N/m with the mesh and the thickness.", "The cut leaves half of one plane on each side, and a face that ends in a whole plane can have very different values.", "The cut breaks 30.9 Nb–Nb (2.91 to 3.50 Å) and 23.2 Nb–P (2.47 to 3.03 Å) bonds per nm², for the two new faces together.", "The slab's two sides differ, so its energy and stress are their means, and any pair of numbers is in the order of the terminations.", "The slab is bare and stoichiometric. A learned potential (PET-OMat) chose its cut and starting positions, from which r²SCAN relaxed it, with its middle held. A reconstruction may have been missed, and no other thickness was tried."], "structure": {"cell": {"a": 14.994, "b": 3.451, "c": 13.877, "beta": 104.83}, "sites": [["Nb", "2a", 0, 0, 0], ["Nb", "2d", 0, 0.5, 0.5], ["Nb", "4i", 0.0035, 0, 0.6652], ["Nb", "4i", 0.175, 0, 0.5408], ["Nb", "4i", 0.1951, 0, 0.3119], ["Nb", "4i", 0.2096, 0, 0.8], ["Nb", "4i", 0.3375, 0, 0.0276], ["Nb", "4i", 0.4314, 0, 0.8276], ["P", "4i", 0.0641, 0, 0.8494], ["P", "4i", 0.1741, 0, 0.1123], ["P", "4i", 0.3694, 0, 0.3358], ["P", "4i", 0.3737, 0, 0.602]], "relaxed_in": "r²SCAN", "starting_structure": "a measured one from the Crystallography Open Database", "slab": {"atoms": 44, "thickness_A": 13.4, "surface_cell": {"a": 3.45, "b": 14.99, "gamma": 90.0}}}, "values": {"mean_surface_energy_J_per_m2": 2.2, "work_function_eV": [3.74, 3.34], "mean_tensile_surface_stress_averaged_over_directions_N_per_m": 1.2, "outer_atoms_move_out_from_slab_middle_A": [{"Nb": -0.34}, {"Nb": -0.25}]}, "ground_state": {"method": "r²SCAN", "program": "dft", "energy_above_hull_meV_per_atom": 0, "magnetic_order": "none"}, "notes_on_the_results": {"notes": ["Another cut of this face gives 2.21 J/m², as the mean of its two sides."]}, "run_times": {"this_property": ["The learned potential PET-OMat, first guess at the structure, which DFT may not use (22 atoms): 10 s on 4 vCPUs (AMD EPYC).", "The learned potential PET-OMat, screening and relaxations of candidate slabs, 4 runs: from 11 s (at most 112 atoms) to 2.9 min (at most 112 atoms, 13 faces) on 16 vCPUs, summing to 5.1 min.", "r²SCAN relaxation in a fixed cell (110 atoms, 12 k-points, cell with vacuum, 7 steps): 3.0 min on 16 vCPUs (AMD EPYC).", "r²SCAN single point, 2 runs: 83 s (22 atoms, 624 k-points) and 2.7 min (110 atoms, 24 k-points, cell with vacuum) on 16 vCPUs (AMD EPYC).", "r²SCAN single point (22 atoms, 640 k-points): 5.0 min on 4 vCPUs (Intel Xeon Platinum 8488C).", "r²SCAN relaxation in a fixed cell, 3 runs (cell with vacuum): from 50 s (22 atoms, 55 k-points, 7 steps) to 2.5 min (132 atoms, 9 k-points, 6 steps) on 16 vCPUs (AMD EPYC), summing to 4.7 min.", "r²SCAN single point, 5 runs: from 45 s (22 atoms, 128 k-points, cell with vacuum) to 8.5 min (132 atoms, 16 k-points, cell with vacuum) on 16 vCPUs, summing to 13 min.", "Together these used 8.4 vCPU-hours.", "These runs were for 4 cuts of its faces together."]}}